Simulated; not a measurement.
{"series": "O adatoms on faces of W", "what_changes": "the face", "about": "These values are gathered from the members' own records, and the series may have further members that aren't given here. A pair of members is compared in the methods that have both. The methods disagree on it if two put it in opposite orders, each by more than any stated margin, and it's otherwise too close to tell if one is within that margin. Signs are counted likewise. A percentage is null where the mean size is within the margin. Agreement between methods doesn't show that they're right.", "quantities": [{"quantity": "barrier for hopping, in the easiest direction, in eV", "methods_and_checks": ["Plane-wave PAW in the DFT code. Sites and paths were searched on a learned potential that was corrected to each member's first method, and were converged in every semilocal one, while any hybrid's values are single points. A barrier for hopping is the highest saddle on the lowest route that was found from the adatom's lowest site to a copy of it, less that site's energy. On flat faces, mostly of metals, r²SCAN+rVV10's barriers have a median error of 26% against 87 measurements, which misses our mark of 20%."], "members": [{"member": "W(100)", "note": "Its own record lists a doubt.", "r²SCAN+rVV10": 0.752, "PBEsol": 0.704, "RPBE": 0.515}, {"member": "W(110)", "r²SCAN+rVV10": 0.589, "PBEsol": 0.561, "RPBE": 0.437}, {"member": "W(211)", "note": "Its own record lists a doubt.", "PBEsol": 0.976, "r²SCAN+rVV10": 1.024, "RPBE": 0.802}], "agreement": {"margin": 0.02, "all methods": {"on_each_member's_sign": {"agree": 3, "disagree": 0}, "on_each_pair's_order": {"agree": 3, "disagree": 0}}, "PBEsol against r²SCAN+rVV10": {"on_each_member's_sign": {"agree": 3, "disagree": 0}, "on_each_pair's_order": {"agree": 3, "disagree": 0}, "mean_difference": -0.0413, "mean_absolute_difference_as_percent_of_the_mean_size": 5.2, "mean_absolute_difference_in_changes_between_members_as_percent_of_their_mean_size": 4.6}, "RPBE against r²SCAN+rVV10": {"on_each_member's_sign": {"agree": 3, "disagree": 0}, "on_each_pair's_order": {"agree": 3, "disagree": 0}, "mean_difference": -0.204, "mean_absolute_difference_as_percent_of_the_mean_size": 25.8, "mean_absolute_difference_in_changes_between_members_as_percent_of_their_mean_size": 19.5}}}, {"quantity": "barrier for hopping, in any other direction, in eV", "methods_and_checks": ["Plane-wave PAW in the DFT code. Sites and paths were searched on a learned potential that was corrected to each member's first method, and were converged in every semilocal one, while any hybrid's values are single points. A barrier for hopping is the highest saddle on the lowest route that was found from the adatom's lowest site to a copy of it, less that site's energy. On flat faces, mostly of metals, r²SCAN+rVV10's barriers have a median error of 26% against 87 measurements, which misses our mark of 20%."], "members": [{"member": "W(100)", "note": "Its own record lists a doubt.", "r²SCAN+rVV10": 0.752, "PBEsol": 0.715, "RPBE": 0.57}, {"member": "W(211)", "note": "Its own record lists a doubt.", "PBEsol": 1.614, "r²SCAN+rVV10": 1.71, "RPBE": 1.732}], "agreement": {"margin": 0.02, "all methods": {"on_each_member's_sign": {"agree": 2, "disagree": 0}, "on_each_pair's_order": {"agree": 1, "disagree": 0}}, "PBEsol against r²SCAN+rVV10": {"on_each_member's_sign": {"agree": 2, "disagree": 0}, "on_each_pair's_order": {"agree": 1, "disagree": 0}, "mean_difference": -0.0665, "mean_absolute_difference_as_percent_of_the_mean_size": 5.4, "mean_absolute_difference_in_changes_between_members_as_percent_of_their_mean_size": 6.2}, "RPBE against r²SCAN+rVV10": {"on_each_member's_sign": {"agree": 2, "disagree": 0}, "on_each_pair's_order": {"agree": 1, "disagree": 0}, "mean_difference": -0.08, "mean_absolute_difference_as_percent_of_the_mean_size": 8.3, "mean_absolute_difference_in_changes_between_members_as_percent_of_their_mean_size": 21.3}}}, {"quantity": "adsorption energy, in eV", "methods_and_checks": ["Plane-wave PAW in the DFT code. Sites and paths were searched on a learned potential that was corrected to each member's first method, and were converged in every semilocal one, while any hybrid's values are single points. An adsorption energy is from the clean slab and the free atom, and is negative where the atom binds. Against 26 measured adsorption energies of metal atoms, nearly all on metals, r²SCAN+rVV10's median error is 26% (0.53 eV; always guessing the measured median gives 15%), and it binds too strongly in 21. That misses our mark of 10%."], "members": [{"member": "W(100)", "note": "Its own record lists a doubt.", "r²SCAN+rVV10": -7.31, "PBEsol": -7.705, "RPBE": -6.868}, {"member": "W(110)", "r²SCAN+rVV10": -7.316, "PBEsol": -7.731, "RPBE": -6.758}, {"member": "W(211)", "note": "Its own record lists a doubt.", "PBEsol": -8.018, "r²SCAN+rVV10": -7.631, "RPBE": -7.195}], "agreement": {"margin": 0.02, "all methods": {"on_each_member's_sign": {"agree": 3, "disagree": 0}, "on_each_pair's_order": {"agree": 2, "disagree": 1}}, "PBEsol against r²SCAN+rVV10": {"on_each_member's_sign": {"agree": 3, "disagree": 0}, "on_each_pair's_order": {"agree": 2, "disagree": 0, "too_close_to_tell": 1}, "mean_difference": -0.399, "mean_absolute_difference_as_percent_of_the_mean_size": 5.4, "mean_absolute_difference_in_changes_between_members_as_percent_of_their_mean_size": 8.7}, "RPBE against r²SCAN+rVV10": {"on_each_member's_sign": {"agree": 3, "disagree": 0}, "on_each_pair's_order": {"agree": 2, "disagree": 0, "too_close_to_tell": 1}, "mean_difference": 0.479, "mean_absolute_difference_as_percent_of_the_mean_size": 6.5, "mean_absolute_difference_in_changes_between_members_as_percent_of_their_mean_size": 38.0}}}]}